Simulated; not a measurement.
{"formula": "Al2SnSe4", "space_group": "Cccm", "property": "Bader charges", "method": {"name": "r²SCAN+rVV10, with Bader's analysis of the density", "program": "our DFT code", "known_error": "In our tests on over 100 crystals, our DFT code's and VASP's mean charges of an element differed by 0.01 e in the median, and by about 0.3 e at most, in perchlorates, where our DFT code's match a calculation with all the electrons."}, "notes": ["A Bader charge is not an oxidation state: in a salt it's usually smaller, and in an alloy it also counts how the atoms share the space.", "Our own script averages the atoms' charges, and gives any maximum of the density on a bond between two like atoms of a non-metal or metalloid to those atoms.", "The values leave out spin–orbit coupling.", "The remaining notes are on the crystal's structure and ground state.", "The gap in r²SCAN+rVV10 is typically 20 to 30% too narrow, by our tests."], "values": {"mean_charges_e": {"Al": 2.22, "Sn": 1.06, "Se": -1.38}, "mean_basin_volumes_Å3": {"Al": 6.0, "Sn": 24.7, "Se": 34.8}}, "structure": {"cell": {"a": 6.206, "b": 10.687, "c": 10.718}, "sites": [["Al", "8l", 0.0015, 0.2608, 0], ["Sn", "4a", 0, 0, 0.25], ["Se", "8k", 0.25, 0.25, 0.1713], ["Se", "8l", 0.2336, 0.9203, 0]], "relaxed_in": "r²SCAN+rVV10", "starting_structure": "a calculated one from the Alexandria database"}, "ground_state": {"method": "r²SCAN+rVV10", "program": "our DFT code", "energy_above_hull_meV_per_atom": 27, "magnetic_order": "none"}, "run_times": {"this_property": ["Our DFT code, r²SCAN+rVV10 single point with Bader charges (14 atoms, 108 k-points): 29 s on 4 vCPUs (AMD EPYC)."]}}